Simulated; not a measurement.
{"film": "amorphous La₂O₃", "guest": "Nb", "method": "Plane-wave PAW DFT in our DFT code, at Γ, in fixed periodic cells with one added atom of the guest. Many starts were proposed by a learned potential, and r²SCAN found every structure here, with a cutoff of 330 eV, coarse grids and a held total spin. Energies are single points at those structures, with a free spin and the program's search for lower electronic states, in r²SCAN, r²SCAN+rVV10 and PBEsol at 570 eV, and in HSE06 and DD-PBE0 at 510 eV. (The cutoffs are smooth, and the program's warnings quote their upper ends, 10% higher.) Another method may prefer another site, spin or path than r²SCAN's. DD-PBE0 is PBE0 with 1/ε∞ of exact exchange, here 0.24. A full shell with a wide gap was tested for a magnetic state only in r²SCAN. There is no spin–orbit coupling, and no thermal or zero-point term. A cell's highest filled and lowest empty Kohn–Sham levels are given where they lie at the guest, shifted for its images, which can put them outside the gap.", "cells": "The film is modelled by 6 periodic cells, with no surface, which were chosen from 9 for a low energy and a wide gap. First the learned potential PET-MAD-S 1.6 quenched them from the melt at a median rate of about 400 K/ps, with springs to keep hot anions from pairing. r²SCAN, in an earlier build of our DFT code, then aged each by keeping whichever of over 100 local disturbances lowered it, and r²SCAN+rVV10 relaxed it to zero stress. This record uses 1 of them. Cell 2 is left out, as its film partly crystallised during the searches. Cell 3 is left out, as its film partly crystallised during the searches.", "check_against_measurements": "We found no measured energy of solution or charge level to check these against. Ten ions' bonds in silica, two silicate glasses and As₂Se₃ were a mean of 3.7% from those in X-ray absorption, and mostly too long, which missed our mark of 3%. The measured ions have compensating charges nearby, which these lack, and six are in a glass of another composition.", "known_errors": "Cells scatter by a median 0.14 eV, and in 10 trials another seed's first search moved the stablest energy by a mean of 0.15 eV (each about 6% of a typical one), and at worst by 0.65 eV. In cells four times as large, 9 energies at charge +1 moved by a mean of 0.02 eV (about 1%), 16 at +2 by 0.10 eV (2%), and 10 at higher charges by 0.25 eV (5%), and at worst by 0.53 eV. About a tenth of charged sites have a potential that is centred away from the guest, and can be further off. VASP's r²SCAN, at the same structures, differed from 21 energies of solution by a mean of 0.04 eV (1.5%). A search twice as hard found a site over 0.1 eV lower for 16 of 81 charges, and ended that much higher for 3. Real films have rarer and deeper sites, and other defects, than a few small cells do, and their density may differ.", "film_alone": {"atoms_in_a_cell": {"La": 42, "O": 63}, "density_g_per_cm3": 6.28, "r²SCAN_permittivity_at_Γ_as_a_median_of_three_cells": {"static": 26.45, "optical": 4.24}, "gap_at_Γ_eV": {"r²SCAN": 3.87, "r²SCAN+rVV10": 3.78, "PBEsol": 3.37, "HSE06": 4.91, "DD-PBE0": 5.56}}, "definitions": "An energy of solution is that of moving one atom from its own crystal (bcc Nb, relaxed in each semilocal method on a dense mesh), or from the vacuum, to the lowest site found in a cell. Any electrons go to or from the middle of that method's gap. A real contact sets another Fermi level, and each eV higher adds the charge × 1 eV, so a negative energy needn't mean that the metal dissolves. A charge is the whole cell's, and needn't be the guest's oxidation state. Its images are corrected by Kumagai and Oba's scheme. Charges from 0 to +5 were tried. A learned potential relaxed over 100 starts in a cell, in its voids and its bonds, and at each charge r²SCAN relaxed the lowest few and some others. The guest replaces no atom, so a slow reaction with the film could end lower. A charge has values only if r²SCAN leaves no loose electron, hole or spin in the film in at least half of the cells, though the film's own bonds may take up or give a pair of electrons. A level under 0 or over the gap lies in a band. Two of the film's atoms count as bonded up to 0.33 Å over their covalent radii's sum, unless both are Si, Ge, B or P and they share two or more N, O or C neighbours. A bond is listed as broken or made only if their distance also changes by over 0.5 Å, and a metal's contacts with metals, Si or Ge aren't listed.", "stablest_charge_at_mid-gap": {"r²SCAN": "+5", "r²SCAN+rVV10": "+5", "PBEsol": "+5", "HSE06": "+5", "DD-PBE0": "+5"}, "its_mean_energy_of_solution_eV": {"from_its_crystal": {"r²SCAN+rVV10": -2.98, "PBEsol": -2.64}, "from_the_free_atom": {"r²SCAN": -9.11, "r²SCAN+rVV10": -9.74, "PBEsol": -10.34, "HSE06": -9.84, "DD-PBE0": -9.87}}, "references'_moments_μB": {"the_free_atom": 5.0}, "mean_charge_levels_over_the_valence_edge_eV": {"r²SCAN": {"+5/+4": 2.68, "+4/+3": 2.78, "+3/+1": 3.04}, "r²SCAN+rVV10": {"+5/+4": 2.66, "+4/+3": 2.72, "+3/+1": 3.03}, "PBEsol": {"+5/+3": 2.43, "+3/+1": 2.91}, "HSE06": {"+5/+4": 3.38, "+4/+3": 3.55, "+3/+1": 3.83}, "DD-PBE0": {"+5/+4": 3.7, "+4/+3": 3.88, "+3/+1": 4.16}}, "methods_agree_on": {"the_stablest_charge": true, "the_sign_from_its_crystal": true, "the_sign_from_the_free_atom": true}, "by_charge": {"+1": {"mean_from_its_crystal_eV": {"r²SCAN": 1.12, "r²SCAN+rVV10": 0.9, "PBEsol": 1.29}, "mean_from_the_free_atom_eV": {"r²SCAN": -5.3, "r²SCAN+rVV10": -5.86, "PBEsol": -6.42, "HSE06": -5.07, "DD-PBE0": -5.09}, "r²SCAN_lowest_sites": {"cell 1": {"from_its_crystal_eV": 1.12, "charge_correction_in_that_eV": 0.11, "film's_bonds_changed": {"broken": {"La–O": 2}, "made": {"La–O": 3}}, "neighbours_Å": "O 1.93, O 2.04, O 2.24, O 2.31, La 3.05", "guest's_Bader_charge_e": 1.09, "cell's_moment_μB": 2.0, "guest's_Hirshfeld_moment_μB": 1.19, "highest_filled_level": {"over_the_film's_valence_edge_eV": 2.54, "share_on_the_guest": 0.52}, "atoms_within_3.6_Å_of_the_guest_xyz": "O 1.47 -0.34 1.21; O -1.57 0.76 1.07; O 1.31 -0.48 -1.75; O -1.41 -0.58 -1.73; La 0.00 -2.62 -1.56; La -0.09 1.44 -2.76; La 3.37 -0.30 -0.51; La -2.03 -2.04 1.89; La -3.38 0.37 -0.68; La -1.20 3.32 0.16"}}}, "+3": {"mean_from_its_crystal_eV": {"r²SCAN": -1.09, "r²SCAN+rVV10": -1.38, "PBEsol": -1.15}, "mean_from_the_free_atom_eV": {"r²SCAN": -7.51, "r²SCAN+rVV10": -8.14, "PBEsol": -8.85, "HSE06": -7.82, "DD-PBE0": -7.85}, "r²SCAN_lowest_sites": {"cell 1": {"from_its_crystal_eV": -1.09, "charge_correction_in_that_eV": 0.58, "film's_bonds_changed": {"broken": {"La–O": 6}, "made": {"La–O": 5}}, "neighbours_Å": "O 1.89, O 1.91, O 2.00, O 2.03", "guest's_Bader_charge_e": 1.89, "cell's_moment_μB": 0, "highest_filled_level": {"over_the_film's_valence_edge_eV": 1.84, "share_on_the_guest": 0.47}, "atoms_within_3.6_Å_of_the_guest_xyz": "O 0.26 1.76 -0.63; O -0.31 0.52 1.81; O 0.99 -1.11 -1.33; O -1.52 -1.34 0.15; O 1.01 -2.97 1.18; La -0.42 -3.24 -0.86; La -2.71 0.26 2.03; La -0.17 3.02 1.58; La 2.89 -1.79 0.37; O -1.90 0.62 -2.86"}}}, "+4": {"mean_from_its_crystal_eV": {"r²SCAN": -1.94, "r²SCAN+rVV10": -2.22, "PBEsol": -1.79}, "mean_from_the_free_atom_eV": {"r²SCAN": -8.36, "r²SCAN+rVV10": -8.98, "PBEsol": -9.5, "HSE06": -8.92, "DD-PBE0": -8.95}, "r²SCAN_lowest_sites": {"cell 1": {"from_its_crystal_eV": -1.94, "charge_correction_in_that_eV": 0.96, "film's_bonds_changed": {"broken": {"La–O": 36}, "made": {"La–O": 33}}, "neighbours_Å": "O 1.99, O 2.00, O 2.06, O 2.08, O 2.19, O 2.22", "guest's_Bader_charge_e": 2.43, "cell's_moment_μB": 1.0, "guest's_Hirshfeld_moment_μB": 0.6, "highest_filled_level": {"over_the_film's_valence_edge_eV": 2.19, "share_on_the_guest": 0.5}, "lowest_empty_level": {"over_the_film's_valence_edge_eV": 3.3, "share_on_the_guest": 0.37}, "atoms_within_3.6_Å_of_the_guest_xyz": "O 0.07 -1.51 -1.30; O -0.30 1.41 1.38; O -0.85 1.15 -1.49; O 1.61 1.07 -0.77; O -2.15 -0.39 0.14; O 1.38 -1.19 1.27; La 3.37 0.21 0.42; La -2.19 -0.39 -2.58; La -1.94 2.82 -0.28; La -2.27 -0.04 2.58"}}}, "+5": {"mean_from_its_crystal_eV": {"r²SCAN+rVV10": -2.98, "PBEsol": -2.64}, "mean_from_the_free_atom_eV": {"r²SCAN": -9.11, "r²SCAN+rVV10": -9.74, "PBEsol": -10.34, "HSE06": -9.84, "DD-PBE0": -9.87}, "r²SCAN_lowest_sites": {"cell 1": {"charge_correction_in_that_eV": 1.5, "film's_bonds_changed": {"broken": {"La–O": 38}, "made": {"La–O": 31}}, "neighbours_Å": "O 1.99, O 1.99, O 1.99, O 2.01, O 2.02, O 2.06", "guest's_Bader_charge_e": 2.81, "cell's_moment_μB": 0, "lowest_empty_level": {"over_the_film's_valence_edge_eV": 3.02, "share_on_the_guest": 0.41}, "atoms_within_3.6_Å_of_the_guest_xyz": "O -0.32 1.40 1.37; O 1.13 -1.10 1.21; O 1.54 0.99 -0.77; O -1.94 -0.48 0.22; O 0.08 -1.51 -1.34; O -0.87 1.14 -1.49; La -2.19 -0.43 -2.58; La 3.39 0.25 0.42; La -1.96 2.81 -0.27; La -2.35 -0.06 2.64"}}}}, "charges_with_no_value": {"0": "In r²SCAN an electron lies in the film, away from the guest, in most or all of the cells.", "+2": "In r²SCAN much of the spin lies in the film, away from the guest, in most or all of the cells."}, "doubts": ["Some of these results are doubtful; see the notes after them."], "notes_on_the_results": {"doubts": ["At charge +4 in cell 1, the film is close to its structure at another charge, which ends 0.31 eV lower in r²SCAN once the guest is taken out, and that gain isn't counted here either.", "At charge +5 in cell 1, the film ends 0.31 eV lower in r²SCAN once the guest is taken out again, and that gain isn't counted."]}, "run_times": ["the guest's starting places, by geometry alone: 5 s on 4 vCPUs (AMD EPYC 9755).", "relaxations with a learned potential, and not DFT, 12 runs (106 atoms): 6 to 19 s each on one shared H100.", "relaxations at each charge, in r²SCAN at the searches' cutoff, in our DFT code (106 atoms): 551 s on one H100.", "relaxations at each charge, in r²SCAN at the searches' cutoff, in our DFT code (106 atoms): 2,835 s on 4 vCPUs (AMD EPYC 9755).", "single points in r²SCAN, then r²SCAN+rVV10, then PBEsol, with the search for lower states, in our DFT code, 5 runs (105 to 106 atoms): 85 to 1,056 s each on 8 vCPUs (AMD EPYC, AMD EPYC 9755).", "single points in HSE06, then DD-PBE0, with the search for lower states, in our DFT code (105 atoms): 14 s on one H200.", "relaxations of the film with the guest taken out, in r²SCAN at the searches' cutoff, in our DFT code (105 atoms): 1,524 s on 4 vCPUs (AMD EPYC 9755).", "single points in r²SCAN, with the search for lower states, in our DFT code (105 atoms): 263 s on 8 vCPUs (AMD EPYC 9755).", "single points in HSE06, then DD-PBE0, with the search for lower states, in our DFT code, 4 runs (106 atoms): 27 to 59 s each on one H100.", "the free atom in r²SCAN, in our DFT code (1 atoms): 62 s on 8 vCPUs (AMD EPYC).", "the free atom in r²SCAN+rVV10, in our DFT code (1 atoms): 88 s on 8 vCPUs (AMD EPYC).", "the free atom in PBEsol, in our DFT code (1 atoms): 135 s on 8 vCPUs (AMD EPYC).", "the free atom in HSE06, in our DFT code (1 atoms): 79 s on 8 vCPUs (AMD EPYC).", "the free atom in DD-PBE0, in our DFT code (1 atoms): 139 s on 8 vCPUs (AMD EPYC 9755).", "the guest's own crystal, relaxed in r²SCAN, in our DFT code (1 atoms): 11 s on 8 vCPUs (AMD EPYC).", "the guest's own crystal, relaxed in r²SCAN+rVV10, in our DFT code (1 atoms): 13 s on 8 vCPUs (AMD EPYC).", "the guest's own crystal, relaxed in PBEsol, in our DFT code (1 atoms): 10 s on 8 vCPUs (AMD EPYC)."]}